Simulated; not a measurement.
{"formula": "Sr2MgP2", "space_group": "Ibam", "property": "refractive index and optical absorption", "method": {"name": "r²SCAN+rVV10 by independent particles, moved to HSE06's gap, without excitons, local fields, phonons or spin–orbit coupling", "program": "dft", "known_error": "In our tests on 54 crystals with direct gaps over 1.2 eV, it missed the refractive index measured below the gap by 3% on average, while Abbe numbers were about a quarter too high, and absorption near the edge was often only half the measured."}, "notes": ["The onsets share the error of HSE06's gap. In our tests on 150 semiconductors to which it gave 1 to 4 eV, HSE06 missed the measured gap by 0.3 eV on average, and was up to about 1 eV too narrow in ionic ones.", "Coordinates of k are in the reciprocal axes of the conventional cell.", "The remaining notes are on the crystal's structure and ground state.", "The gap in r²SCAN+rVV10 is typically 20 to 30% too narrow, by our tests."], "caution": "Some of these results are doubtful; see the notes after them.", "structure": {"cell": {"a": 6.847, "b": 12.325, "c": 6.242}, "sites": [["Sr", "8j", 0.1688, 0.3562, 0], ["Mg", "4a", 0, 0, 0.25], ["P", "8j", 0.2223, 0.1111, 0]], "relaxed_in": "r²SCAN+rVV10", "starting_structure": "a calculated one from the Alexandria database"}, "values": {"refractive_index_at_long_wavelengths": 2.63, "electronic_permittivity": 6.92, "refractive_index_at_589_nm": 3.01, "refractive_index_at_589_nm_by_polarisation": {"along a": 2.95, "along b": 2.91, "along c": 3.16}, "birefringence_at_long_wavelengths": 0.069, "birefringence_at_589_nm": 0.246, "abbe_number": null, "onset_of_direct_absorption_at_1_per_μm_eV": 2.02, "onset_above_band_gap_eV": 0.06, "onset_of_direct_absorption_at_10_per_μm_eV": 2.85, "direct_absorption_at_589_nm_per_μm": 1.5, "efficiency_of_an_ideal_solar_cell_0.5_μm_thick_by_direct_absorption_percent": 20.7}, "ground_state": {"method": "r²SCAN+rVV10", "program": "dft", "energy_above_hull_meV_per_atom": 25, "magnetic_order": "none"}, "notes_on_the_results": {"notes": ["Every transition is moved up by 0.40 eV, which makes the least direct gap 1.97 eV, as in HSE06. That is also its band gap.", "The transition across r²SCAN+rVV10's least direct gap, at the zone-boundary point k = (0, 1, 0), is allowed: its Kane energy 2|p|²/m is 1.65 eV, as a mean over polarisations (0.00 along a, 0.00 along b and 5.0 along c).", "Some polarisation reaches 1 per μm at 1.97 eV, and at 2.44 eV all of them do, a spread of 0.46 eV. By axis, it is first reached at 2.39 eV along a, 2.44 eV along b and 1.97 eV along c.", "Up to 9 eV, the mean ε₂, smoothed by 0.1 eV, has a peak of 11 at 4.5 eV.", "Light of 589 nm lies above the direct gap, so the index there is the real part of a complex one, which we haven't tested and which can change fast with the wavelength. The mean index rises by 0.3018 from 656 to 486 nm, for an Abbe number of 6.7, which doesn't count, since the crystal absorbs at or near those wavelengths.", "Sunlight (AM1.5G) offers 15.4 mA/cm² above the band gap of 1.97 eV, of which a film 500 nm thick on a mirror, with no reflection at its front, absorbs 13.5. With only the radiative loss of a perfect absorber with that gap, a film's efficiency would be 20.7%.", "The remaining notes are on the crystal's structure and ground state.", "The crystal lies 25 meV per atom above another structure of this formula, one from OQMD in space group Cmc2_1."]}, "run_times": {"this_property": ["HSE06 single point with band energies (10 atoms, 32 k-points, bands at 1 k-point): 17 s on 16 vCPUs (AMD EPYC).", "r²SCAN+rVV10 single point with independent-particle optics, 2 runs (10 atoms, 72 k-points): 20 s (1 k-point for the optics, 39 empty bands) and 2.4 min (68 empty bands, k·p interpolation between the k-points) on 4 vCPUs (AMD EPYC).", "Together these used 16 vCPU-minutes."]}}